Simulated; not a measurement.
{"formula": "MgAg2Ga2", "space_group": "R-3m", "property": "electric field gradients and quadrupole couplings", "method": {"name": "r²SCAN", "program": "dft", "known_error": "In our tests on 74 crystals, 83 quadrupole couplings of various elements lay typically 10% from the measured ones, and within 25% four times in five, though small ones can be far off."}, "notes": ["The gradients are for atoms at rest. Vzz is the tensor's principal value of largest size. A coupling is the size of eQVzz/h, for the isotope's tabulated quadrupole moment Q (Stone, IAEA, INDC(NDS)-0833, 2021)."], "caution": "Some of these results are doubtful; see the notes after them.", "structure": {"cell": {"a": 4.543, "c": 14.888}, "sites": [["Mg", "3a", 0, 0, 0], ["Ag", "6c", 0, 0, 0.2112], ["Ga", "6c", 0, 0, 0.4099]], "relaxed_in": "r²SCAN", "starting_structure": "a calculated one from the Alexandria database"}, "values": {"sites": {"Mg": {"Vzz_1e21_V_per_m2": 0.07, "asymmetry": 0.0, "isotope": "25Mg", "quadrupole_coupling_size_MHz": 0.327, "highest_NQR_line_MHz": 0.098}, "Ag": {"Vzz_1e21_V_per_m2": 2.66, "asymmetry": 0.0}, "Ga": {"Vzz_1e21_V_per_m2": 3.41, "asymmetry": 0.0, "Vzz_axis": "along c (along its bonds to Ag and Ga)", "isotope": "69Ga", "quadrupole_coupling_size_MHz": 14.1, "highest_NQR_line_MHz": 7.05}}}, "ground_state": {"method": "r²SCAN", "program": "dft", "energy_above_hull_meV_per_atom": 98, "magnetic_order": "none"}, "notes_on_the_results": {"notes": ["By Löwdin's projections, Ga's p orbital along the axis of Vzz holds 0.79 electrons, and the two across it 0.96 each on average. These counts move charge from anions to cations, so they compare only between sites with like neighbours, and to about 0.03 electron. In our tests an imbalance of under 0.2 electron followed the gradient poorly.", "At Mg and Ag, a coarser mesh of k-points may change the gradient by up to a quarter, or by 0.04 × 10²¹ V/m² where it is small."]}, "run_times": {"this_property": ["r²SCAN single point with electric field gradients (5 atoms, 5,488 k-points): 13 s on 16 vCPUs (Intel Xeon).", "r²SCAN single point with electric field gradients (5 atoms, 2,646 k-points): 40 s on 4 vCPUs (Intel Xeon).", "r²SCAN single point (5 atoms, 11×11×11 k-mesh): 13 s on 4 vCPUs (Intel Xeon).", "Together these used 7.0 vCPU-minutes."]}}